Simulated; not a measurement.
{"formula": "Hf2IrPd", "space_group": "Cmcm", "property": "orbital make-up of the electronic states", "method": {"name": "r²SCAN, with Löwdin's projections of the states", "program": "our DFT code", "known_error": "In our tests on 61 crystals, our DFT code and VASP agreed within 0.05 eV on a centre and 1 point on a share nine times in ten, but another choice of orbitals often changes a share by 10 to 60% of itself, and typically moves a centre by 0.1 eV, or by 0.3 for an early metal's d and 0.7 for a metal's p."}, "notes": ["Our DFT code projects the states on free atoms' orbitals, made orthogonal by Löwdin's method, and our own script averages over energy, so counts and shares are approximate.", "A shell's centre is the mean energy of the middle 80% of its filled states, over all its element's atoms, and its marks are the means around their 10% and 90% points. Its count includes its share of the bonds, so a formally empty shell has one too.", "Energies are from the Fermi level, and states are counted down to −12 eV, or −17 for Hf 5d. A shell may have gaps between its marks, so its centre is a mean and needn't be a level. Weight in a distant band can pull a mark far out, and the centre too.", "Densities of states are of both spins, and are converged to about 5%, except beside narrow peaks and in dips. Those at the Fermi level are averaged over about 0.1 eV, so beside a steep edge they take in its tail.", "The rest of the states lies in shells that aren't named, such as most elements' outer s, or in no orbital, as between the atoms. Most metals' empty p shells aren't projected on, so their neighbours' counts and shares take in part of that weight.", "These states are calculated without spin–orbit coupling, which would split Hf 5d and Ir 5d."], "structure": {"cell": {"a": 3.482, "b": 19.39, "c": 4.333}, "sites": [["Hf", "4c", 0, 0.0641, 0.25], ["Hf", "4c", 0, 0.8039, 0.25], ["Ir", "4c", 0, 0.6674, 0.25], ["Pd", "4c", 0, 0.4441, 0.25]], "relaxed_in": "r²SCAN", "starting_structure": "a calculated one from the Open Quantum Materials Database"}, "values": {"filled_shells": {"Hf 5d": {"electrons_per_atom": 2.9, "centre_eV": -3.14, "lower_mark_eV": -5.4, "upper_mark_eV": -0.6}, "Ir 5d": {"electrons_per_atom": 8.0, "centre_eV": -3.5, "lower_mark_eV": -4.9, "upper_mark_eV": -2.0}, "Pd 4d": {"electrons_per_atom": 9.2, "centre_eV": -4.11, "lower_mark_eV": -5.4, "upper_mark_eV": -2.6}}, "states_at_the_fermi_level_per_eV_per_atom": 0.56, "mean_states_per_eV_per_atom_in_ranges_from_the_fermi_level": {"−1.5 to 0 eV": 0.46, "−0.3 to 0 eV": 0.45, "0 to 0.3 eV": 0.84, "0 to 1.5 eV": 0.78}, "shares_at_the_fermi_level_percent": {"Hf 5d": 59, "Pd 4d": 13, "Ir 5d": 9, "the rest": 18}, "states_at_the_fermi_level_per_eV_per_atom_of_its_element": {"Hf 5d": 0.66, "Ir 5d": 0.21, "Pd 4d": 0.3}}, "ground_state": {"method": "r²SCAN", "program": "our DFT code", "energy_above_hull_meV_per_atom": 10, "magnetic_order": "none"}, "notes_on_the_results": {"notes": ["Within 1.5 eV of the Fermi level the density of states, per eV and atom and averaged over about 0.1 eV, is highest (0.96) at +0.95 eV. Within 1.5 eV of the Fermi level it is lowest (0.36) at the lower end of that range.", "The remaining notes are on the crystal's structure and ground state.", "The crystal lies 10 meV per atom above another structure of this formula, one built by analogy with a form of Hf₂CoPd, in space group C2/m."]}, "run_times": {"this_property": ["Our DFT code, r²SCAN single point with density of states (8 atoms, 800 k-points, 5,415-point k-mesh for the density of states): 55 s on 16 vCPUs (AMD EPYC)."]}}